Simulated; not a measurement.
{"formula": "Au5AlSn2", "space_group": "C2/m", "property": "plasma frequency and Fermi velocity", "method": {"name": "r²SCAN", "program": "The DFT code and BoltzTraP2 26.3.1", "known_error": "In our tests on 28 metals, its plasma frequencies missed the measured ones by 13% in the median and were mostly too high, most of all in the magnets Fe and FeSn, at 1.7 and 2.6 times the measured."}, "notes": ["BoltzTraP2 interpolated the bands from 7410 irreducible k-points. The sums over the Fermi surface are at 300 K, without spin–orbit coupling. The plasma frequency is Drude's, unscreened. All electrons are taken to have one mean free path λ, which isn't calculated. Correlations that make electrons heavier are left out."], "structure": {"cell": {"a": 9.05, "b": 7.046, "c": 5.181, "beta": 98.07}, "sites": [["Au", "2a", 0, 0, 0], ["Au", "8j", 0.119, 0.3001, 0.3236], ["Al", "2c", 0, 0, 0.5], ["Sn", "4i", 0.326, 0, 0.1615]], "relaxed_in": "r²SCAN", "starting_structure": "a calculated one from the Alexandria database"}, "values": {"plasma_frequency_eV": 6.33, "rms_fermi_velocity_1e5_m_per_s": 9.81, "resistivity_times_mean_free_path_1e-16_ohm_m2": 12.8, "lowest_plasma_frequency_eV": 5.71, "highest_plasma_frequency_eV": 7.36, "resistivity_times_mean_free_path_along_best_axis_1e-16_ohm_m2": 9.47, "resistivity_times_mean_free_path_along_worst_axis_1e-16_ohm_m2": 16.2}, "ground_state": {"method": "r²SCAN", "program": "dft", "energy_above_hull_meV_per_atom": 115, "magnetic_order": "none"}, "notes_on_the_results": {"notes": ["The plasma frequency is 7.36 eV at 21° from [10−1], 5.78 along b and 5.71 at 10° from [101], with a root mean square of 6.33. On their own k-mesh, these sums have 0.33 states per eV and atom at the Fermi level.", "The resistivity times λ is 9.47 × 10⁻¹⁶ Ω m² at 24° from [10−1], 14.8 at 7° from [101] and 16.2 along b, with a harmonic mean of 12.8."]}, "run_times": {"this_property": ["r²SCAN single point with band energies, 16 runs (8 atoms, 288 k-points): from 9 s (bands at 129 k-points) to 45 s (bands at 1,235 k-points) on 16 vCPUs, summing to 6.1 min.", "BoltzTraP2, band interpolation and Boltzmann transport, 4 runs (8 atoms, 5 bands): from 8 s (129 irreducible k-points) to 41 s (2,631 irreducible k-points) on 4 vCPUs (AMD EPYC), summing to 73 s.", "BoltzTraP2, band interpolation and Boltzmann transport (8 atoms, 5 bands, 7,410 irreducible k-points): 4.7 min on 32 vCPUs (AMD EPYC).", "Together these used 4.2 vCPU-hours."]}}